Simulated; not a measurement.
{"formula": "Zr3Cu4Si2", "space_group": "P-62m", "property": "electron–phonon coupling and superconductivity", "method": {"name": "Harmonic phonons and their coupling to the electrons by linear response in r²SCAN, without spin–orbit coupling, and then the isotropic Eliashberg equations, with an assumed μ* of 0.13, the conventional value (arXiv:cond-mat/9604124), which we take at the phonons' root mean square energy", "program": "dft", "known_error": "In our tests on 39 superconductors it gave 0.3 to 5.5 times the measured transition temperature, and typically 1.3 times, on 20 its λ was typically 1.5 times the value inferred from experiment, and a few metals that hardly superconduct, or don't, got transitions of up to 12 K."}, "notes": ["The mesh of phonons stands for a supercell 12 Å wide. The electrons' smearing of 0.4 eV, with which the phonons were calculated, can hide a weak charge-density wave. For the sums over the Fermi surface, the phonons and their coupling were interpolated onto a much denser mesh.", "The anisotropic transition temperature is from equations that let the gap vary over the Fermi surface, and follow the density of states away from the Fermi level.", "A transition temperature of zero means that none was found down to 0.1 K."], "caution": "Some of these results are doubtful; see the notes after them.", "structure": {"cell": {"a": 6.332, "c": 3.987}, "sites": [["Zr", "3f", 0.4101, 0, 0], ["Cu", "1a", 0, 0, 0], ["Cu", "3g", 0.7539, 0, 0.5], ["Si", "2d", "1/3", "2/3", 0.5]], "relaxed_in": "r²SCAN", "starting_structure": "a measured one from the Crystallography Open Database"}, "values": {"electron_phonon_coupling_lambda": 0.33, "lambda_by_the_element_that_moves": {"Zr": 0.12, "Cu": 0.15, "Si": 0.06}, "three_lowest_branches_share_of_lambda_percent": 16, "most_strongly_coupled_share_of_the_zone_that_gives_half_of_lambda_percent": 21, "superconducting_temperature_K": 0.0, "superconducting_temperature_at_other_mu_star_K": {"0.10": 0.25, "0.16": 0}, "superconducting_temperature_anisotropic_K": 0.11, "sommerfeld_coefficient_with_phonon_enhancement_mJ_per_K2_per_mol_of_formula_units": 13, "states_of_both_spins_at_fermi_level_per_eV_per_atom": 0.45, "plasma_energy_eV": 2.1, "root_mean_square_fermi_speed_1e6_m_per_s": 0.25, "coupling_weighted_logarithmic_mean_phonon_energy_meV": 20, "coupling_weighted_root_mean_square_phonon_energy_meV": 24, "lambda_times_mean_square_phonon_energy_meV2": 190, "phonon_energy_below_which_half_of_lambda_lies_meV": 19, "highest_phonon_energy_meV": 48}, "ground_state": {"method": "r²SCAN", "program": "dft", "energy_above_hull_meV_per_atom": 0, "magnetic_order": "none"}, "notes_on_the_results": {"notes": ["The density of states is averaged over much less than 0.1 eV, and a mean over that range differs from it.", "With an eighth of the points on the mesh for the Fermi surface, λ comes out within 1%. The density of states on the mesh for the Fermi surface is 3% above the converged one, so λ is probably about as much too high. The figure that is given for the states at the Fermi level is the converged one, and not the mesh's. The phonons' own mesh wasn't refined. At q = (0, 0, 0.5) and q = (0.5, 0, 0.5) in the reciprocal axes of the cell that is given, where a distortion would double the primitive cell, the phonons are merely interpolated, so an instability there could be missed.", "The Fermi level lies on a narrow peak, where the density of states is 29% above its mean over about 0.2 eV either way. The smeared phonons don't feel that peak, and scattering would wash it out, so λ may be too high."]}, "run_times": {"this_property": ["r²SCAN single point, 2 runs (9 atoms): 6 s (96 k-points) and 18 s (832 k-points) on 4 vCPUs (AMD EPYC).", "r²SCAN relaxation (9 atoms, 360 k-points, 3 steps): 20 s on 4 vCPUs (AMD EPYC).", "r²SCAN DFPT electron–phonon coupling with its ground state, Boltzmann resistivity and Eliashberg equations (9 atoms, 324 k-points, 12-point q-mesh, 6,144-point fine k- and q-mesh): 13 min on 60 vCPUs (Intel Xeon).", "Together these used 13 vCPU-hours."]}}